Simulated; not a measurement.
{"formula": "Mg2SbN3", "space_group": "Cmc2_1", "property": "Seebeck coefficient against doping and temperature", "of": {"carriers": "electrons"}, "method": {"name": "Boltzmann equation at a constant relaxation time, on r²SCAN's bands with spin–orbit coupling", "program": "The DFT code and BoltzTraP2 26.3.1"}, "notes": ["BoltzTraP2 interpolated the bands from 138 k-points that symmetry leaves distinct, and misses further points near the edges by about 1 meV.", "Each mass is that of one parabolic band with as many electrons and the same conductivity or Seebeck coefficient.", "The values without an axis are for grains of all orientations side by side.", "While one sign of carrier conducts, the coefficient depends on how the relaxation time changes with energy, and not on its length. The second set of values has scattering in proportion to the density of states, which in doped crystals missed measurements by more, nearly always falling short, and sometimes had the wrong sign.", "The highest power factor is sought among the dopings of 10¹⁷ to 10²¹ per cm³ that give the coefficient the carriers' own sign, and leave the Fermi level within 0.5 eV of the gap.", "Doping only moves the Fermi level in the static crystal's bands, which is crude at 10²¹ per cm³. Phonon drag and polarons are left out, and whether the crystal can be so doped or so heated isn't calculated.", "The remaining notes are on the crystal's structure and ground state.", "The gap in r²SCAN is typically 20 to 30% too narrow, by our tests."], "caution": "Some of these results are doubtful; see the notes after them.", "structure": {"cell": {"a": 10.257, "b": 5.897, "c": 5.357}, "sites": [["Mg", "8b", 0.1703, 0.1622, 0], ["Sb", "4a", 0, 0.3244, 0.4942], ["N", "4a", 0, 0.347, 0.8752], ["N", "8b", 0.1606, 0.1745, 0.3893]], "relaxed_in": "r²SCAN", "starting_structure": "a calculated one from the Materials Project"}, "values": {"net_doping_per_cm3": [1e+18, 1e+19, 1e+20, 1e+21], "seebeck_coefficient_microvolt_per_K": {"300 K": [-310, -133, -36, null], "600 K": [-401, -211, -71, null], "900 K": [-456, -263, -103, null]}, "seebeck_coefficient_with_scattering_by_density_of_states_microvolt_per_K": {"300 K": [-259, -94, -16, null], "600 K": [-347, -161, -34, null], "900 K": [-399, -207, -55, null]}, "seebeck_coefficient_by_axis_microvolt_per_K": {"a": {"300 K": [-310, -133, -36, null], "600 K": [-401, -211, -71, null], "900 K": [-456, -263, -103, null]}, "b": {"300 K": [-310, -133, -36, null], "600 K": [-401, -211, -71, null], "900 K": [-457, -263, -103, null]}, "c": {"300 K": [-310, -133, -36, null], "600 K": [-401, -211, -71, null], "900 K": [-457, -263, -104, null]}}, "conductivity_over_relaxation_time_1e18_per_ohm_m_s": {"300 K": [0.11, 1.1, 9.1, null], "600 K": [0.11, 1.0, 8.9, null], "900 K": [0.1, 0.99, 8.6, null]}, "conductivity_over_relaxation_time_by_axis_1e18_per_ohm_m_s": {"a": {"300 K": [0.1, 0.98, 8.1, null], "600 K": [0.095, 0.93, 7.9, null], "900 K": [0.089, 0.87, 7.6, null]}, "b": {"300 K": [0.11, 1.1, 8.8, null], "600 K": [0.1, 1.0, 8.6, null], "900 K": [0.097, 0.95, 8.3, null]}, "c": {"300 K": [0.13, 1.3, 10, null], "600 K": [0.12, 1.2, 10, null], "900 K": [0.12, 1.1, 9.9, null]}}, "fermi_level_above_the_conduction_band_bottom_eV": {"300 K": [-0.03, 0.06, 0.29, null], "600 K": [-0.11, 0.03, 0.28, null], "900 K": [-0.22, -0.03, 0.26, null]}, "conductivity_mass_in_electron_masses": {"300 K": [0.25, 0.25, 0.31, null], "600 K": [0.26, 0.27, 0.32, null], "900 K": [0.28, 0.29, 0.33, null]}, "seebeck_mass_in_electron_masses": {"300 K": [0.24, 0.24, 0.26, null], "600 K": [0.24, 0.25, 0.26, null], "900 K": [0.25, 0.25, 0.27, null]}, "highest_power_factor_over_relaxation_time_1e10_W_per_m_K2_s": {"300 K": 2.0, "600 K": 5.4, "900 K": 9.6}, "doping_at_that_power_factor_per_cm3": {"300 K": 1e+19, "600 K": 3e+19, "900 K": 5e+19}, "seebeck_coefficient_at_that_power_factor_microvolt_per_K": {"300 K": -133, "600 K": -135, "900 K": -139}, "gap_of_these_bands_eV": 1.98}, "ground_state": {"method": "r²SCAN", "program": "dft", "energy_above_hull_meV_per_atom": 0, "magnetic_order": "none"}, "notes_on_the_results": {"notes": ["The bands have a gap of 1.98 eV, against a gap of 1.98 eV without spin–orbit coupling.", "Within 0.3 eV of their bottom, the conduction bands have minima at Γ (one valley).", "A null Seebeck coefficient at one doping is where the Fermi level would lie over 0.5 eV beyond the gap, which wasn't calculated.", "The remaining notes are on the crystal's structure and ground state.", "An estimate puts this formula's other structure higher. It rests on a stored DFT result in the DFT code's r²SCAN+rVV10, shifted by a fit to the scale of the DFT code's r²SCAN. Only the shift depends on a structure that a learned potential relaxed."], "on_the_method": {"known_error": "In our only tests with gaps over 1 eV in r²SCAN, on three oxides and TiCoSb, whose gaps reach 2.2 eV, it fell short of all 14 measured coefficients, typically by a third."}}, "run_times": {"this_property": ["r²SCAN+SOC single point with band energies, 4 runs (12 atoms, 72 k-points): from 11 s (bands at 4 k-points) to 19 s (bands at 71 k-points) on 16 vCPUs (AMD EPYC), summing to 61 s.", "BoltzTraP2, band interpolation and Boltzmann transport (12 atoms, 16 bands, 138 irreducible k-points): 14 s on 4 vCPUs (AMD EPYC).", "BoltzTraP2, band interpolation and search for valleys (12 atoms, 16 bands, 138 irreducible k-points): 12 s on 4 vCPUs (AMD EPYC).", "Together these used 18 vCPU-minutes."]}}